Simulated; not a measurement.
{"formula": "BaMnFeF7", "space_group": "P2_1/c", "property": "electronic permittivity and Born charges", "method": {"name": "HSE06 perturbation theory, with the ions held, on the structure from r²SCAN+U (U = 1.7 eV on Mn and 2.5 eV on Fe), in its magnetic order", "program": "dft", "known_error": "In our tests of HSE06 on 15 magnetic insulators, beside four in which it gave no value or didn't finish, the electronic permittivity was typically 6% from the measured one, and no crystal's mean error was much over 10%, except in two compounds of Eu, whose values were 20 and 51% too high."}, "notes": ["The indices and the reflectance, at normal incidence, hold well below the gap and above the vibrations, and the polarisability is by Clausius and Mossotti's relation. A single permittivity is a mean over directions, and the single index and the reflectance follow from the mean electronic permittivity. The principal indices are listed lowest first, and the birefringence is their spread.", "Tensors have x along a and y in the plane of a and b, and a Born tensor is that of the atom at its site's listed position, with a row for each direction of the field. An element's sites are numbered in the structure's order.", "The structure's stability wasn't tested in HSE06.", "The remaining notes are on the crystal's structure and ground state.", "In our tests on five chlorides and bromides, the gap in r²SCAN with a U was up to 1.5 eV too narrow. We have tested no fluoride, whose gap may be several eV too narrow.", "r²SCAN+U can choose the wrong magnetic order, or give one to a crystal that really has none."], "structure": {"cell": {"a": 5.513, "b": 10.99, "c": 9.16, "beta": 94.55}, "sites": [["Ba", "4e", 0.2277, 0.1678, 0.0411], ["Mn", "4e", 0.188, 0.5642, 0.1197], ["Fe", "4e", 0.3058, 0.6214, 0.7349], ["F", "4e", 0.013, 0.5185, 0.7176], ["F", "4e", 0.0988, 0.735, 0.2129], ["F", "4e", 0.1423, 0.1, 0.5076], ["F", "4e", 0.2871, 0.5961, 0.5235], ["F", "4e", 0.3433, 0.6471, 0.9429], ["F", "4e", 0.4056, 0.2151, 0.7841], ["F", "4e", 0.4922, 0.0296, 0.2531]], "relaxed_in": "r²SCAN+U (U = 1.7 eV on Mn and 2.5 eV on Fe)", "starting_structure": "a measured one from the Crystallography Open Database"}, "values": {"electronic_permittivity": 2.51, "refractive_index": 1.58, "principal_refractive_indices": [1.571, 1.586, 1.591], "birefringence": 0.021, "reflectance_below_the_gap": 0.051, "electronic_polarisability_Å3_per_formula_unit": 11.0, "electronic_permittivity_tensor": [[2.47, 0, 0.01], [0, 2.53, 0], [0.01, 0, 2.51]], "born_charges_e": [{"site": "Ba", "mean": 2.68, "tensor": [[2.54, 0, 0.04], [-0.03, 2.81, 0.01], [0.03, -0.09, 2.69]]}, {"site": "Mn", "mean": 2.38, "tensor": [[2.33, 0.08, 0.08], [-0.04, 2.39, -0.01], [0.05, -0.03, 2.41]]}, {"site": "Fe", "mean": 3.37, "tensor": [[3.36, -0.06, 0.03], [-0.02, 3.4, 0.03], [0.08, -0.02, 3.36]]}, {"site": "F1", "mean": -1.22, "tensor": [[-1.44, -0.41, 0.12], [-0.36, -1.18, 0.04], [0.13, 0.07, -1.04]]}, {"site": "F2", "mean": -1.23, "tensor": [[-1.08, -0.3, -0.02], [-0.32, -1.67, -0.17], [-0.05, -0.24, -0.94]]}, {"site": "F3", "mean": -1.2, "tensor": [[-1.06, -0.11, -0.24], [-0.09, -1.55, 0.11], [-0.22, 0.08, -0.98]]}, {"site": "F4", "mean": -1.22, "tensor": [[-1.12, -0.01, 0.03], [-0.04, -0.99, -0.07], [0.04, -0.1, -1.54]]}, {"site": "F5", "mean": -1.15, "tensor": [[-0.85, -0.12, 0.18], [-0.12, -0.83, 0.03], [0.12, -0.03, -1.78]]}, {"site": "F6", "mean": -1.22, "tensor": [[-1.41, 0.39, 0.11], [0.4, -1.03, 0.13], [0.14, 0.13, -1.21]]}, {"site": "F7", "mean": -1.19, "tensor": [[-1.26, -0.44, -0.32], [-0.34, -1.36, 0], [-0.32, -0.01, -0.96]]}]}, "ground_state": {"method": "r²SCAN+U", "program": "dft", "energy_above_hull_meV_per_atom": 0, "magnetic_order": "ferrimagnetic"}, "run_times": {"this_property": ["HSE06 single point (40 atoms, 8 k-points, spin-polarised): 63 s on 16 vCPUs (AMD EPYC).", "HSE06 DFPT permittivity and Born charges with their ground state (40 atoms, 8 k-points, further k-points of its own for the field's response, spin-polarised): 13 min on 32 vCPUs (AMD EPYC).", "Together these used 7.3 vCPU-hours."]}}